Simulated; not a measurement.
{"formula": "Mo6SbS8", "space_group": "R-3", "property": "surface energy and work function", "of": {"face": "(1 1 -2 0)", "termination": "half a plane of S, with half a plane of S at 1.13 Å and Mo at 1.31 Å beneath it as cut"}, "method": {"name": "r²SCAN on a slab", "program": "dft", "known_error": "In our r²SCAN tests, work functions were 0.2 eV too low on average and up to 0.7 (37 faces of 16 crystals), and five elements' mean surface energies within 21% of measurement; compounds' are untested."}, "notes": ["The surface stress is rough: in our test on one face of a metal, it went from 0.8 to 1.9 N/m with the mesh and the thickness.", "The cut isn't flat, but goes round some atoms.", "The slab is bare and stoichiometric. A learned potential (PET-OMat) chose its cut and starting positions, from which r²SCAN relaxed it. A reconstruction may have been missed, and no other thickness was tried.", "The values leave out spin–orbit coupling."], "structure": {"cell": {"a": 9.249, "c": 11.221}, "sites": [["Mo", "18f", 0.0159, 0.1738, 0.4011], ["Sb", "3a", 0, 0, 0], ["S", "6c", 0, 0, 0.2374], ["S", "18f", 0.0053, 0.3804, 0.2528]], "relaxed_in": "r²SCAN", "starting_structure": "a calculated one from the Materials Project", "slab": {"atoms": 45, "thickness_A": 13.9, "surface_cell": {"a": 6.52, "b": 9.19, "gamma": 90.5}}}, "values": {"surface_energy_J_per_m2": 0.52, "work_function_eV": 5.31, "tensile_surface_stress_averaged_over_directions_N_per_m": 0.0, "outer_atoms_move_out_from_slab_middle_A": {"S": 0.05}}, "ground_state": {"method": "r²SCAN", "program": "dft", "energy_above_hull_meV_per_atom": 88, "magnetic_order": "none"}, "notes_on_the_results": {"notes": ["The cut breaks 6.7 Mo–S (2.57 Å) and 3.3 Mo–Mo (3.25 Å) bonds per nm², besides 6.7 Sb–S (3.07 Å) contacts, for the two new faces together."]}, "run_times": {"this_property": ["The learned potential PET-OMat, first guess at the structure, which DFT may not use (15 atoms): 13 s on 4 vCPUs (AMD EPYC).", "The learned potential PET-OMat, screening and relaxations of candidate slabs, 3 runs (at most 112 atoms): from 72 s (1 face) to 4.4 min (14 faces) on 16 vCPUs, summing to 7.1 min.", "r²SCAN relaxation in a fixed cell, 4 runs (cell with vacuum): from 57 s (45 atoms, 24 k-points, 7 steps) to 2.1 min (60 atoms, 18 k-points, 10 steps) on 16 vCPUs (AMD EPYC), summing to 5.9 min.", "r²SCAN single point, 8 runs: from 36 s (15 atoms, 810 k-points) to 1.9 min (30 atoms, 450 k-points) on 16 vCPUs, summing to 9.5 min.", "Together these used 6.0 vCPU-hours.", "These runs were for 4 cuts of its faces together."]}}